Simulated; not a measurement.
{"formula": "CuSeO4", "space_group": "P2_1/m", "property": "magnetic ordering temperature, exchange couplings and magnons", "method": {"name": "r²SCAN fit to collinear orders' energies, with a classical Monte Carlo", "program": "The DFT code and UppASD 6.0.2", "known_error": "Our tests had too few crystals with such spins to give its error."}, "notes": ["The couplings are from the energies of collinear orders, with the relaxed crystal held. 14 runs were made, in cells of up to 48 atoms. The k-meshes have 18 to 30 points.", "The magnons are from linear spin-wave theory without anisotropy.", "This fit gave KCuF₃ five times its measured temperature, so with spins on Cu its temperatures may be far too high.", "The Curie–Weiss temperature is much rougher than an ordering temperature, and can have the wrong sign where couplings compete.", "A coupling's neighbours are the number of such pairs that an atom of its first site has, on average.", "With the same couplings, quantum spins S would have mean-field and Curie–Weiss temperatures (S + 1)/S times as large as these classical ones.", "The remaining notes are on the crystal's structure and ground state.", "r²SCAN binds monovalent Cu in oxides too weakly against divalent Cu and the metal, by about 0.1 eV for each Cu atom in our test against measurement. So it makes Cu₂O unstable against CuO and Cu, though the real one is stable.", "r²SCAN can choose the wrong magnetic order, or give one to a crystal that really has none."], "caution": "The crystal's structure or ground state is in some doubt; see the notes after the results.", "structure": {"cell": {"a": 4.706, "b": 6.535, "c": 5.088, "beta": 110.8}, "sites": [["Cu", "2a", 0, 0, 0], ["Se", "2e", 0.3611, 0.25, 0.6696], ["O", "2e", 0.2841, 0.25, 0.331], ["O", "2e", 0.7467, 0.25, 0.8303], ["O", "4f", 0.2374, 0.0383, 0.7662]], "relaxed_in": "r²SCAN", "starting_structure": "a calculated one from the Materials Project"}, "values": {"neel_temperature_K": 55, "mean_field_temperature_K": 72, "curie_weiss_temperature_K": -44, "model_keeps_the_order": true, "magnon_bandwidth_meV": 45, "fastest_magnon_speed_km_per_s": 17, "slowest_magnon_speed_km_per_s": 8.8, "mean_spins_with_what_they_induce_μB": {"Cu": 1.0}, "chief_couplings": [{"pair": "Cu–Cu", "distance_Å": 3.27, "neighbours": 2, "spins": "opposed", "J_meV": -3.61}, {"pair": "Cu–Cu", "distance_Å": 4.71, "neighbours": 2, "spins": "parallel", "J_meV": 0.29}, {"pair": "Cu–Cu", "distance_Å": 5.09, "neighbours": 2, "spins": "opposed", "J_meV": -0.18}, {"pair": "Cu–Cu", "distance_Å": 5.57, "neighbours": 2, "spins": "opposed", "J_meV": 0.27}, {"pair": "Cu–Cu", "distance_Å": 5.73, "neighbours": 4, "spins": "opposed", "J_meV": -2.0}, {"pair": "Cu–Cu", "distance_Å": 6.05, "neighbours": 4, "spins": "parallel", "J_meV": 0.77}]}, "measured": ["Measured on CuO4Se (Pnma): Néel temperature 34 K (on a powder).", "Measured on CuSeO4 (Pnma): Néel temperature 34 K."], "ground_state": {"method": "r²SCAN", "program": "dft", "energy_above_hull_meV_per_atom": 13, "magnetic_order": "antiferromagnetic"}, "notes_on_the_results": {"notes": ["They are fitted to E = −Σ J e·e over pairs of unit vectors, so a positive J favours parallel spins. There are 7 couplings, out to 6.5 Å, which take in those of longer bonds. Of the couplings, 1 is too small to tell from none, and taken as none. The fit misses the energies by 0.04 meV per spin, where those energies span 18 meV per spin.", "All of one atom's couplings add up to: Cu +18.7 meV. In such a sum each counts as positive where it favours this order. In the model, parallel spins lie 15 meV per spin above this order, with the structure held.", "In the model this order is stable against every small turn, so no spiral, canting or other order lies lower.", "The remaining notes are on the crystal's structure and ground state.", "The crystal's relaxation began in space group Cmcm with 12 atoms in the primitive cell, and didn't keep that symmetry.", "The crystal lies 13 meV per atom above another structure of this formula, one from the Materials Project in space group Pnma.", "Without a U, the gap in r²SCAN of a compound with moments on an open d shell can be several times too narrow."]}, "run_times": {"this_property": ["r²SCAN single point, 3 runs (24 atoms, 30 k-points, spin-polarised): 12 to 14 s each on 4 vCPUs (AMD EPYC), summing to 39 s.", "r²SCAN single point, 11 runs (spin-polarised): from 10 s (48 atoms, 18 k-points) to 17 s (48 atoms, 20 k-points) on 16 vCPUs (AMD EPYC), summing to 2.5 min.", "UppASD, classical Heisenberg Monte Carlo temperature scan with the model's ground state and spin waves (4 spins and 32 couplings per cell, supercells of some thousands of spins): 22 s on 16 vCPUs (AMD EPYC).", "Together these used 48 vCPU-minutes."]}}